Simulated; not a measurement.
{"series": "Permittivity and gap: anatase TiO₂ with 1 M for Ti in 8 formula units, stress-free", "what_changes": "M", "about": "These values are gathered from the members' own records, and the series may have further members that aren't given here. A pair of members is compared in the methods that have both. The methods disagree on it if two put it in opposite orders, each by more than any stated margin, and it's otherwise too close to tell if one is within that margin. Signs are counted likewise. A percentage is null where the mean size is within the margin. Agreement between methods doesn't show that they're right.", "quantities": [{"quantity": "1000 over the mean static permittivity", "methods_and_checks": ["DFT in VASP at 0 K, in small ordered cells, from structures that the learned potential PET-MAD proposed. Each functional has its own relaxations. A ferroelectric cell's permittivity is that of one frozen domain. So a dopant or strain that makes it more polar can lower it here, and yet raise it at room temperature, by bringing the Curie point nearer. No such permittivity has a check against measurements. Of the checks against measurements that bear on such cells, r²SCAN+rVV10 passed 1 and missed 3, as the members' records say. It missed the check of changes with doping and alloying. A doped cell is one arrangement in one shape of cell, either of which can decide the sign of a change."], "agreement": {"margin": 0.4, "all methods": {"on_each_pair's_order": {"agree": 24, "disagree": 3, "too_close_to_tell": 1}}}}, {"quantity": "the permittivity between fields of ±1 MV/cm along the most polarisable axis", "methods_and_checks": ["DFT in VASP at 0 K, in small ordered cells, from structures that the learned potential PET-MAD proposed. Each functional has its own relaxations. Of the checks against measurements that bear on such cells, r²SCAN+rVV10 passed none and missed 1, as the members' records say. A doped cell is one arrangement in one shape of cell, either of which can decide the sign of a change."], "agreement": {"margin": 2.2, "all methods": {"on_each_pair's_order": {"agree": 21, "disagree": 3, "too_close_to_tell": 4}}}}, {"quantity": "the gap, in eV", "methods_and_checks": ["DFT in VASP at 0 K, in small ordered cells, from structures that the learned potential PET-MAD proposed. Each functional has its own relaxations, but for the hybrids and any G₀W₀, which are on the r²SCAN+rVV10 structures. Of the checks against measurements that bear on such cells, HSE06 passed 1 and missed none, as the members' records say. A doped cell is one arrangement in one shape of cell, either of which can decide the sign of a change."], "agreement": {"margin": 0.02, "all methods": {"on_each_pair's_order": {"agree": 22, "disagree": 4, "too_close_to_tell": 2}}}}]}